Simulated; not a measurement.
{"title": "HCl replacing OH on (*O)₃Si(OH), on amorphous SiO₂ with 4.1 OH per nm², at site 3", "sort": "exchange of an end group", "process": "chemical etching, by neutral molecules or atoms in a vacuum, with no ions, light or solvent", "equation": "(*O)₃Si(OH) + HCl(g) → (*O)₃SiCl + H₂O(g)", "notation": "A star marks an atom that is bound to the rest of the solid, a dot a dangling bond, and (g) one molecule or atom in the gas.", "surface": "amorphous SiO₂ with 4.1 OH per nm². The values are those of this slab's site 3 alone, and a glass's other sites can differ widely, even with the same formula.", "molecules": ["HCl, hydrogen chloride"], "series": [{"series": "A molecule breaks one of a surface atom's bonds (the proton's relay: none; the surface: amorphous SiO₂ with 4.1 OH per nm²; the site: 3; the bond: to OH; the atom's end groups: (OH); the atom's bonds to the solid: 3)", "what_changes": "the etchant", "here": "HCl"}, {"series": "A molecule breaks one of a surface atom's bonds (the etchant: HCl; the proton's relay: none; the atom's end groups: (OH); the atom's bonds to the solid: 3; the kind of bond: an end group's)", "what_changes": "the surface and its site", "here": "amorphous SiO₂ with 4.1 OH per nm²; site 3; (*O)₃Si(OH); bond to OH"}], "method": {"slab": "The slab was cut from a glass that the learned potential PET-MAD-S 1.6 quenched from the melt, and that r²SCAN+rVV10 relaxed to zero stress. Its lower part is held, and the cut bonds there are capped with H or OH. That potential chose which silanols to condense, and annealed the top, and r²SCAN+rVV10 then chose among several forms. For this record DFT relaxed all but the 34 held atoms of the slab's 101 (Si₂₉H₁₂O₆₀), in a periodic cell of 12.05 by 12.04 Å at 91° (1.45 nm²) that is 25 Å high.", "dft": "Plane-wave PAW DFT, with a cutoff of 540 eV (around which the plane waves fade out), the Γ point alone, Gaussian smearing of 0.01 eV and a dipole correction. Each gas is one molecule in a box, at the same cutoff. Structures were converged on r²SCAN+rVV10's own forces, to 0.03 eV/Å unless a doubt says otherwise, by our optimiser, in which a learned potential only chooses the next point. Each energy is then a single point with a search for lower electronic states, magnetic ones included. The values in HSE06-D3(BJ), rev-vdW-DF2, RPBE and ωB97M-V are such single points on r²SCAN+rVV10's structures, and not those methods' own minima or saddles. RPBE has no dispersion term, so can put a state that dispersion binds, as it does a large adsorbed molecule, far too high.", "search": "Paths were searched with the potential PET-MAD (PET-MAD-S 1.6, learned from r²SCAN without spin), with D3(BJ) added. From 1 choice of reacting atoms it relaxed 178 poses with the bonds half made, tried to climb from 26 of them to saddles, and drove the bonds from 16 other starts, and found 24 paths, repeats included. 5 of the lowest paths were then tried in DFT. The record gives one that runs downhill from the gas if there is one, and otherwise the lowest, preferring those without side reactions. Each saddle has a negative curvature in DFT, and was followed down on both sides. A lower path, or another reaction altogether, may exist. Any barrier between the gas and the path's start wasn't searched for in DFT. Beside those counts, a second search from 39 new starts, with another learned potential, offered DFT one further path. The lowest product was also sought by a second search, from new starts. DFT also relaxed an adsorbed form that an earlier search had met on this surface, for this step or another. That gave the adsorbed complex.", "clusters": "A value “on a cluster” is the slab's in ωB97M-V, plus the named method's less ωB97M-V's on H5ClO4Si, which is cut from each structure around the reacting atoms, with H on its 3 cut bonds. A gas is its own cluster. Those runs are the DFT code's, all-electron and scalar-relativistic, with the functionals in x2c-TZVPPall with added diffuse functions, and with no counterpoise correction. CCSD(T) is on restricted Hartree–Fock orbitals, with a frozen core and frozen natural orbitals, in x2c-TZVPPall, and MP2 adds the step to x2c-QZVPPall with diffuse functions, without extrapolating. Whatever the cluster leaves out, such as most of a molecule's binding by dispersion, stays the hybrid's. As a test of the cut, the change from r²SCAN+rVV10 to ωB97M-V in the barrier differs by 0.10 eV between cluster and slab, or 8% of that value. The lowest product has a cluster of its own, around its reacting atoms and any other changed bonds, which is cut from the surface before the step too. No test of that cut is given.", "zero_point_terms": "They are harmonic, from the vibrations of 8 atoms at and around the reacting bonds, with all the others held.", "warnings": "The optimiser's points go through the program's interface for dynamics, which can warn of a trajectory's energy whenever the search jumps to an unrelated structure. A real change of electronic state at a given structure shows against its single point, and is then listed as a doubt."}, "known_errors": ["Where 17 saddles from the same search were set against experiments, mostly for small molecules on silicon and metals, r²SCAN+rVV10's energy from the gas was off by 0.38 eV on average (70% of their mean size), and too low in 16. Against seven measured activation energies of eliminations from silanes, halodisilanes and germanes in the gas, r²SCAN+rVV10 with zero-point terms was off by 0.18 eV on average (8%), and missed our mark on the changes between like reactions (0.28 eV off, or about 100% of their mean size). On those molecules ωB97M-V (7%) and CCSD(T) (5%) met our marks. The highest step of one atom's removal didn't predict the measured activation energies of eight whole etches of Si and SiO₂, and missed our mark. Three of those, all by halogens or their atoms, had a stage for which no path to a stable product was found, and the other five were off by 0.8 eV on average (about 80%).", "In a random 44 steps with a whole barrier, a harder search from another seed moved that by a mean 0.04 eV (3%), and lowered no highest saddle by over 0.05 eV, but in two it found only a barrier 0.3 or 0.5 eV (5 or 48%) higher. Of eight with a partial or stray path, it lowered one by 1.05 eV (75% of those barriers' mean). Of 11 with no barrier, it gave a saddle in one. ", "Energies are electronic ones, extrapolated to no smearing, with no zero-point, thermal or entropy terms and no spin–orbit coupling. They hold for this slab and coverage, and the slab's size wasn't varied for this case."], "doubts": ["This is one patch of 1.5 nm² of one glass, whose sites differ from each other and from other patches'. It has strained small rings, and hollows about 5 Å deep."], "reacting_bonds": {"mechanism_searched": "The reacting Si atom gains Cl, and the O atom from which it parts gains H.", "site_and_mechanism": "directly", "bonds_to_form": ["Si79–Cl102", "O100–H103"], "bonds_to_break": ["Cl102–H103", "Si79–O100"]}, "outcome": "One saddle was found on the path.", "values": [{"quantity": "barrier", "definition": "The energy of the saddle less that of the adsorbed complex. The path itself starts 0.26 eV above the latter, and no barrier between those two was calculated.", "eV": {"r²SCAN+rVV10": 1.24, "CCSD(T) on a cluster": 1.35, "HSE06-D3(BJ)": 1.24, "rev-vdW-DF2": 1.21, "RPBE": 1.3, "ωB97M-V": 1.22}, "agreement": "The slab's 4 methods with dispersion span 0.03 eV, or 2% of r²SCAN+rVV10's value.", "zero_point_term_to_add_eV": {"r²SCAN+rVV10": 0.06}}, {"quantity": "saddle's energy from the gas", "definition": "The energy of the saddle less that of the reactants apart. It's negative where the saddle lies below the gas's level.", "eV": {"r²SCAN+rVV10": 0.72, "CCSD(T) on a cluster": 0.95, "HSE06-D3(BJ)": 0.75, "rev-vdW-DF2": 0.74, "RPBE": 1.14, "ωB97M-V": 0.82}, "agreement": "The slab's 4 methods with dispersion agree on the sign, and span 0.10 eV, or 14% of r²SCAN+rVV10's value. RPBE, without dispersion, has the same sign as r²SCAN+rVV10.", "zero_point_term_to_add_eV": {"r²SCAN+rVV10": 0.11}}, {"quantity": "reverse barrier", "definition": "The energy of the saddle less that of the path's end.", "eV": {"r²SCAN+rVV10": 0.71, "CCSD(T) on a cluster": 0.84, "HSE06-D3(BJ)": 0.65, "rev-vdW-DF2": 0.6, "RPBE": 0.49, "ωB97M-V": 0.78}, "agreement": "The slab's 4 methods with dispersion span 0.18 eV, or 25% of r²SCAN+rVV10's value.", "zero_point_term_to_add_eV": {"r²SCAN+rVV10": -0.03}}, {"quantity": "adsorption energy", "definition": "The energy of the adsorbed complex less that of the reactants apart. It's negative where the gas binds, before it reacts. Only places near the reacting sites were searched.", "eV": {"r²SCAN+rVV10": -0.52, "CCSD(T) on a cluster": -0.4, "HSE06-D3(BJ)": -0.49, "rev-vdW-DF2": -0.47, "RPBE": -0.17, "ωB97M-V": -0.41}, "agreement": "The slab's 4 methods with dispersion agree on the sign, and span 0.11 eV, or 21% of r²SCAN+rVV10's value. RPBE, without dispersion, has the same sign as r²SCAN+rVV10.", "zero_point_term_to_add_eV": {"r²SCAN+rVV10": 0.05}}, {"quantity": "reaction energy", "definition": "The energy of the products apart less that of the reactants apart. It's negative where the step releases energy. The surface after was relaxed from this path's end, and may not be in its lowest form.", "eV": {"r²SCAN+rVV10": 0.25, "CCSD(T) on a cluster": 0.29, "HSE06-D3(BJ)": 0.16, "rev-vdW-DF2": 0.22, "RPBE": 0.17, "ωB97M-V": 0.25}, "agreement": "The slab's 4 methods with dispersion agree on the sign, and span 0.09 eV, or 36% of r²SCAN+rVV10's value. RPBE, without dispersion, has the same sign as r²SCAN+rVV10.", "zero_point_term_to_add_eV": {"r²SCAN+rVV10": 0.04}}, {"quantity": "reaction energy to the lowest product found", "definition": "The same equation's energy, to the lowest product of a separate search over sites and conformers, which a learned potential proposed and DFT relaxed. No path to that product was calculated. This case's series take this value. Its route or site: directly. In it Si79 is bonded to O70, O80, O68 and Cl102; Cl102 is bonded to Si79.", "eV": {"r²SCAN+rVV10": 0.19, "CCSD(T) on a cluster": 0.24, "HSE06-D3(BJ)": 0.1, "rev-vdW-DF2": 0.17, "RPBE": 0.12, "ωB97M-V": 0.2}, "agreement": "The slab's 4 methods with dispersion agree on the sign, and span 0.10 eV, or 53% of r²SCAN+rVV10's value. RPBE, without dispersion, has the same sign as r²SCAN+rVV10."}, {"quantity": "reaction energy before anything leaves", "definition": "The energy of the path's end less that of the reactants apart.", "eV": {"r²SCAN+rVV10": 0.0, "CCSD(T) on a cluster": 0.11, "HSE06-D3(BJ)": 0.09, "rev-vdW-DF2": 0.14, "RPBE": 0.65, "ωB97M-V": 0.04}, "agreement": "The slab's 4 methods with dispersion span 0.14 eV.", "zero_point_term_to_add_eV": {"r²SCAN+rVV10": 0.15}}, {"quantity": "desorption energy of what leaves", "definition": "The energy of the products apart less that of the path's end. It includes the surface's relaxation afterwards, and no barrier to it was searched for.", "eV": {"r²SCAN+rVV10": 0.24, "CCSD(T) on a cluster": 0.18, "HSE06-D3(BJ)": 0.06, "rev-vdW-DF2": 0.08, "RPBE": -0.47, "ωB97M-V": 0.21}, "agreement": "The slab's 4 methods with dispersion agree on the sign, and span 0.18 eV, or 75% of r²SCAN+rVV10's value. RPBE, without dispersion, has the opposite sign to r²SCAN+rVV10.", "zero_point_term_to_add_eV": {"r²SCAN+rVV10": -0.1}}], "rate_constants": {"about": "log₁₀ of rates in s⁻¹ over one saddle at one site, by harmonic transition-state theory. Each takes its method's energies, and r²SCAN+rVV10's quantum vibrations of the atoms that the zero-point terms cover, with those under 50 cm⁻¹ raised to that. The spread is that of the methods with dispersion. It isn't the whole error, since tunnelling, other paths, anharmonic motion and the other atoms' entropy are left out. None is given where a barrier is too low for the theory, or from a molecule that the method binds by under 3kT. They haven't been checked against measurements, and aren't rates of growth or etching.", "tables": [{"of": "From the gas over the saddle. It's for a free site and an ideal gas at 1 Torr, and holds while adsorbed molecules mostly desorb again. None is given where they would mostly fill the site.", "rates": [{"celsius": 25, "log10_per_second": {"r²SCAN+rVV10": -11.6, "CCSD(T) on a cluster": -15.6, "HSE06-D3(BJ)": -12.1, "rev-vdW-DF2": -11.9, "RPBE": -18.7, "ωB97M-V": -13.3}, "spread_in_decades": 4.0}, {"celsius": 250, "log10_per_second": {"r²SCAN+rVV10": -5.7, "CCSD(T) on a cluster": -8.0, "HSE06-D3(BJ)": -6.0, "rev-vdW-DF2": -5.9, "RPBE": -9.7, "ωB97M-V": -6.6}, "spread_in_decades": 2.3}, {"celsius": 600, "log10_per_second": {"r²SCAN+rVV10": -2.5, "CCSD(T) on a cluster": -3.8, "HSE06-D3(BJ)": -2.7, "rev-vdW-DF2": -2.6, "RPBE": -4.9, "ωB97M-V": -3.1}, "spread_in_decades": 1.3}]}, {"of": "From the adsorbed complex over the saddle. The molecule can desorb instead, so this doesn't rank gases by how readily they react.", "rates": [{"celsius": 25, "log10_per_second": {"r²SCAN+rVV10": -9.9, "CCSD(T) on a cluster": -11.9, "HSE06-D3(BJ)": -9.9, "rev-vdW-DF2": -9.4, "RPBE": -11.0, "ωB97M-V": -9.6}, "spread_in_decades": 2.5}, {"celsius": 250, "log10_per_second": {"r²SCAN+rVV10": -0.5, "CCSD(T) on a cluster": -1.6, "HSE06-D3(BJ)": -0.5, "rev-vdW-DF2": -0.2, "RPBE": null, "ωB97M-V": -0.3}, "spread_in_decades": 1.4}, {"celsius": 600, "log10_per_second": {"r²SCAN+rVV10": 4.5, "CCSD(T) on a cluster": 3.8, "HSE06-D3(BJ)": 4.5, "rev-vdW-DF2": 4.6, "RPBE": null, "ωB97M-V": 4.6}, "spread_in_decades": 0.8}]}, {"of": "Backwards from the path's end over the saddle. The molecule can desorb instead, so this doesn't rank gases by how readily they react.", "rates": [{"celsius": 25, "log10_per_second": {"r²SCAN+rVV10": 0.7, "CCSD(T) on a cluster": -1.4, "HSE06-D3(BJ)": null, "rev-vdW-DF2": null, "RPBE": null, "ωB97M-V": -0.4}}, {"celsius": 250, "log10_per_second": {"r²SCAN+rVV10": 5.6, "CCSD(T) on a cluster": null, "HSE06-D3(BJ)": null, "rev-vdW-DF2": null, "RPBE": null, "ωB97M-V": null}}]}]}, "states": {"about": "All of these are r²SCAN+rVV10's, unless a key names another method. An atom's number is its place in the cell, and a bonded neighbour is any atom within about 1.3 times the sum of the covalent radii, which at a saddle can be a mere contact. Energies count from the surface before the step, with any arriving gas far away. An imaginary wavenumber is from DFT's curvature along a direction that the optimiser's model gave, so its size is a lower limit. Stiff vibrations are the harmonic ones above 1300 cm⁻¹, of the atoms around the reacting bonds alone. A slab's gap and edges are those of the whole thin slab at its k-points, surface states and underside included, so they aren't the material's own. Where a molecule has no bound empty level, its LUMO is a state of its box. The dipole is the whole cell's, and is positive where its positive end is on top.", "in_order": [{"state": "the surface before the step", "is": "a minimum", "lengths_Å": {"Si79–O100": 1.63}, "stiff_vibrations_per_cm": [3866], "bonded_neighbours_Å": {"Si79": "O70 1.60, O100 1.63, O80 1.64, O68 1.64", "O100": "H101 0.96, Si79 1.63"}, "bader_charges_e": {"Si79": 3.34, "O100": -1.44}, "gap_eV": {"r²SCAN+rVV10": 6.22, "HSE06-D3(BJ)": 7.34}, "band_edges_from_the_vacuum_eV": {"r²SCAN+rVV10": {"highest_filled": -8.15, "lowest_empty": -1.93}, "HSE06-D3(BJ)": {"highest_filled": -9.09, "lowest_empty": -1.75}}, "dipole_e_Å": -0.49}, {"state": "the arriving gas", "is": "a molecule of HCl", "lengths_Å": {"Cl102–H103": 1.28}, "stiff_vibrations_per_cm": [2974], "bonded_neighbours_Å": {"Cl102": "H103 1.28", "H103": "Cl102 1.28"}, "bader_charges_e": {"Cl102": -0.29, "H103": 0.29}, "homo_lumo_gap_eV": {"r²SCAN+rVV10": 7.77, "HSE06-D3(BJ)": 8.29}}, {"state": "the adsorbed complex", "is": "a minimum off the path, the lowest that was found with the gas whole, which may lie at another site", "energy_eV": -0.52, "lengths_Å": {"Cl102–H103": 1.34, "H103–O98": 1.64, "Cl102–H93": 2.28}, "stiff_vibrations_per_cm": [2191, 3883], "bonded_neighbours_Å": {"H93": "O92 0.97", "O98": "H99 0.99, Si74 1.62", "Cl102": "H103 1.34", "H103": "Cl102 1.34"}, "bader_charges_e": {"H93": 0.62, "O98": -1.47, "Cl102": -0.46, "H103": 0.42, "sum over the atoms from the gas": -0.03}, "gap_eV": {"r²SCAN+rVV10": 6.38, "HSE06-D3(BJ)": 7.32}, "dipole_e_Å": -0.67}, {"state": "the path's start", "is": "a minimum", "energy_eV": -0.25, "lengths_Å": {"Si79–Cl102": 4.01, "O100–H103": 1.79, "Cl102–H103": 1.31, "Si79–O100": 1.64}}, {"state": "the saddle", "is": "a saddle", "energy_eV": 0.72, "lengths_Å": {"Si79–Cl102": 2.57, "O100–H103": 1.02, "Cl102–H103": 1.91, "Si79–O100": 1.8}, "angles_deg": {"H103–Cl102–Si79": 59, "O100–Si79–Cl102": 71, "Cl102–H103–O100": 124, "Si79–O100–H103": 105}, "imaginary_wavenumber_per_cm": 172, "stiff_vibrations_per_cm": [1368, 2888, 3669], "bonded_neighbours_Å": {"Si79": "O70 1.60, O80 1.63, O68 1.68, O100 1.80, Cl102 2.57", "O100": "H101 0.97, H103 1.02, Si79 1.80", "Cl102": "Si79 2.57", "H103": "O100 1.02"}, "bader_charges_e": {"Si79": 3.3, "O100": -1.36, "Cl102": -0.71, "H103": 0.65}, "gap_eV": {"r²SCAN+rVV10": 5.5, "HSE06-D3(BJ)": 6.37}, "dipole_e_Å": -0.81}, {"state": "the path's end", "is": "a minimum", "energy_eV": 0.0, "lengths_Å": {"Si79–Cl102": 2.04, "O100–H103": 0.96, "Cl102–H103": 2.66, "Si79–O100": 3.18}, "stiff_vibrations_per_cm": [1641, 3755, 3841], "bonded_neighbours_Å": {"Si79": "O70 1.59, O80 1.64, O68 1.64, Cl102 2.04", "O100": "H103 0.96, H101 0.96", "Cl102": "Si79 2.04", "H103": "O100 0.96"}, "bader_charges_e": {"Si79": 3.28, "O100": -1.18, "Cl102": -0.79, "H103": 0.58}, "gap_eV": {"r²SCAN+rVV10": 6.01, "HSE06-D3(BJ)": 7.12}, "dipole_e_Å": -0.38}, {"state": "the surface after the step", "is": "a minimum", "lengths_Å": {"Si79–Cl102": 2.03}, "bonded_neighbours_Å": {"Si79": "O70 1.60, O80 1.64, O68 1.64, Cl102 2.03", "Cl102": "Si79 2.03"}, "bader_charges_e": {"Si79": 3.28, "Cl102": -0.78}, "gap_eV": {"r²SCAN+rVV10": 6.32, "HSE06-D3(BJ)": 7.44}, "band_edges_from_the_vacuum_eV": {"r²SCAN+rVV10": {"highest_filled": -8.11, "lowest_empty": -1.79}, "HSE06-D3(BJ)": {"highest_filled": -9.03, "lowest_empty": -1.59}}, "dipole_e_Å": -0.4}, {"state": "the leaving gas", "is": "a molecule of H₂O", "lengths_Å": {"O100–H103": 0.96}, "stiff_vibrations_per_cm": [1642, 3809, 3913], "bonded_neighbours_Å": {"O100": "H101 0.96, H103 0.96", "H103": "O100 0.96"}, "bader_charges_e": {"O100": -1.14, "H103": 0.57}, "homo_lumo_gap_eV": {"r²SCAN+rVV10": 7.22, "HSE06-D3(BJ)": 7.97}}]}, "structures": {"about": "Positions in Å of the reacting groups and the atoms that hold them, with the vacuum along +z. The minima and saddles are r²SCAN+rVV10's. The slab is periodic in its plane, so two bonded atoms may be printed a cell apart.", "the path's start": "O68 11.70 6.14 13.33; O70 9.72 7.15 14.80; Si79 11.22 6.59 14.84; O80 12.19 7.77 15.42; O100 11.39 5.32 15.85; H101 11.25 4.43 15.50; Cl102 9.75 5.57 18.43; H103 10.62 5.43 17.45", "the saddle": "O68 11.73 6.18 13.36; O70 9.75 7.09 14.67; Si79 11.23 6.55 14.93; O80 12.28 7.68 15.45; O100 11.57 4.85 15.39; H101 11.45 4.11 14.78; Cl102 10.58 6.22 17.38; H103 11.20 4.75 16.34", "the path's end": "O68 11.71 6.11 13.41; O70 9.75 6.76 15.09; Si79 11.31 6.52 14.95; O80 12.11 7.89 15.38; O100 9.60 3.84 14.83; H101 10.44 3.48 14.53; Cl102 12.03 5.10 16.24; H103 9.70 3.88 15.79"}, "run_times": ["search for the step's paths with the learned potential PET-MAD and D3(BJ) (103 atoms): 2,972 s on 16 vCPUs (Intel Xeon).", "starts for a second search with the learned potential PET-MAD and D3(BJ) (103 atoms): 307 s on 8 vCPUs (Intel Xeon).", "searches for saddles and their ends with a learned potential, and not DFT (103 atoms): 17 s on one shared H100.", "single points on a second search's paths with the learned potential PET-MAD and D3(BJ) (103 atoms): 153 s on 4 vCPUs (AMD EPYC).", "r²SCAN+rVV10 relaxation, with the learned potential PET-MAD choosing the steps, 11 runs (100 to 103 atoms): 39 to 181 s each on 16 vCPUs (AMD EPYC, AMD EPYC 9755, Intel Xeon, Intel Xeon 6975P-C).", "r²SCAN+rVV10 single point, with a search for lower electronic states, 14 runs (100 to 103 atoms): 46 to 194 s each on 16 vCPUs (AMD EPYC, AMD EPYC 9755, Intel Xeon, Intel Xeon 6975P-C).", "r²SCAN+rVV10 relaxation of a molecule in the DFT code, with the learned potential PET-MAD choosing the steps, 2 runs (2 to 3 atoms): 11 to 52 s each on 8 vCPUs (AMD EPYC, Intel Xeon).", "r²SCAN+rVV10 single point of a molecule in the DFT code, with a search for lower electronic states, 2 runs (2 to 3 atoms): 15 to 44 s each on 8 vCPUs (AMD EPYC, Intel Xeon).", "r²SCAN+rVV10 search for saddles and their ends in the DFT code, with the learned potential PET-MAD choosing the steps (103 atoms): 796 s on 16 vCPUs (AMD EPYC).", "search for the lowest product with the learned potential PET-MAD and D3(BJ) (103 atoms): 290 s on 16 vCPUs (AMD EPYC).", "first guesses at the step's saddles with the learned potential PET-MAD and D3(BJ) (103 atoms): 481 s on 16 vCPUs (AMD EPYC).", "relaxations with a learned potential, and not DFT (100 atoms): 20 s on one shared H100.", "checks of the proposed structures with the learned potential PET-MAD and D3(BJ) (103 atoms): 48 s on 8 vCPUs (Intel Xeon).", "rev-vdW-DF2 single point, with a search for lower electronic states, 2 runs (100 to 101 atoms): 34 to 46 s each on 16 vCPUs (AMD EPYC, Intel Xeon).", "RPBE single point, with a search for lower electronic states, 2 runs (100 to 101 atoms): 23 to 28 s each on 16 vCPUs (AMD EPYC).", "HSE06-D3(BJ) single point, with a search for lower electronic states (100 atoms): 337 s on 16 vCPUs (AMD EPYC 9755).", "ωB97M-V single point, with a search for lower electronic states (100 atoms): 380 s on 16 vCPUs (AMD EPYC).", "rev-vdW-DF2 single point of a molecule in the DFT code, with a search for lower electronic states, 2 runs (2 to 3 atoms): 12 to 118 s each on 8 vCPUs (AMD EPYC, Intel Xeon).", "RPBE single point of a molecule in the DFT code, with a search for lower electronic states, 2 runs (2 to 3 atoms): 6 to 9 s each on 8 vCPUs (AMD EPYC, AMD EPYC 9755).", "HSE06-D3(BJ) single point of a molecule in the DFT code, with a search for lower electronic states, 2 runs (2 to 3 atoms): 14 to 123 s each on 8 vCPUs (AMD EPYC, Intel Xeon).", "ωB97M-V single point of a molecule in the DFT code, with a search for lower electronic states, 2 runs (2 to 3 atoms): 33 to 63 s each on 8 vCPUs (AMD EPYC, AMD EPYC 9755).", "HSE06-D3(BJ) single point, with a search for lower electronic states (101 atoms): 22 s on one H200.", "ωB97M-V single point, with a search for lower electronic states (101 atoms): 30 s on one H100.", "rev-vdW-DF2 single points on 4 structures in the DFT code, with a search for lower electronic states (103 atoms): 291 s on 16 vCPUs (Intel Xeon Platinum 8488C).", "RPBE single points on 4 structures in the DFT code, with a search for lower electronic states (103 atoms): 131 s on 16 vCPUs (AMD EPYC 9755).", "HSE06-D3(BJ) single points on 4 structures in the DFT code, with a search for lower electronic states (103 atoms): 47 s on one H100.", "ωB97M-V single points on 4 structures in the DFT code, with a search for lower electronic states (103 atoms): 95 s on one H100.", "r²SCAN+rVV10 force constants by finite differences in the DFT code, 5 runs (100 to 103 atoms): 171 to 700 s each on 16 vCPUs (AMD EPYC 9755, AMD EPYC 9R45, Intel Xeon).", "r²SCAN+rVV10 force constants by finite differences in the DFT code, 2 runs (2 to 3 atoms): 27 to 70 s each on 8 vCPUs (AMD EPYC, AMD EPYC 9755).", "single points of a molecule or a capped cluster in HSE06-D3(BJ), ωB97M-V, r²SCAN+rVV10, in a triple-zeta basis, in the DFT code, 8 runs (2 to 11 atoms): 3 to 22 s each on 8 vCPUs (AMD EPYC, AMD EPYC 9755, Intel Xeon).", "CCSD(T) of a molecule or a capped cluster in a triple-zeta basis, with MP2 in a quadruple-zeta one, in the DFT code, 5 runs (2 to 9 atoms): 3 to 54 s each on 8 vCPUs (AMD EPYC, AMD EPYC 9755, Intel Xeon).", "CCSD(T) of a molecule or a capped cluster in a triple-zeta basis, with MP2 in a quadruple-zeta one, in the DFT code, 3 runs (11 atoms): 18 to 23 s each on 16 vCPUs (AMD EPYC, Intel Xeon 6975P-C)."]}